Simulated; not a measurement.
{"formula": "Cu2MgSi4O12", "space_group": "P-1", "property": "electric field gradients and quadrupole couplings", "method": {"name": "r²SCAN", "program": "dft", "known_error": "In our tests on 74 crystals, 83 quadrupole couplings of various elements lay typically 10% from the measured ones, and within 25% four times in five, though small ones can be far off."}, "notes": ["The gradients are for atoms at rest. Vzz is the tensor's principal value of largest size. A coupling is the size of eQVzz/h, for the isotope's tabulated quadrupole moment Q (Stone, IAEA, INDC(NDS)-0833, 2021). A site's number counts its element's sites in the structure's order.", "The remaining notes are on the crystal's structure and ground state.", "In our tests on oxides and fluorides of Cu or Ag that is beyond divalent, the gap in r²SCAN was typically 45 to 65% narrower than HSE06's, which may itself be too wide."], "caution": "Some of these results are doubtful; see the notes after them.", "values": {"sites": {"Cu": {"Vzz_1e21_V_per_m2": -17.9, "asymmetry": 0.04, "Vzz_axis": "at 84° to its shortest bond (to O)", "isotope": "63Cu", "quadrupole_coupling_size_MHz": 95.0, "highest_NQR_line_MHz": 47.5}, "Mg": {"Vzz_1e21_V_per_m2": -2.13, "asymmetry": 0.95, "isotope": "25Mg", "quadrupole_coupling_size_MHz": 10.3, "highest_NQR_line_MHz": 2.74}, "Si1": {"Vzz_1e21_V_per_m2": -1.2, "asymmetry": 0.28}, "Si2": {"Vzz_1e21_V_per_m2": -2.14, "asymmetry": 0.15}, "O1": {"Vzz_1e21_V_per_m2": 9.16, "asymmetry": 0.24, "isotope": "17O", "quadrupole_coupling_size_MHz": 5.67, "highest_NQR_line_MHz": 1.68}, "O2": {"Vzz_1e21_V_per_m2": 10.6, "asymmetry": 0.64, "isotope": "17O", "quadrupole_coupling_size_MHz": 6.58, "highest_NQR_line_MHz": 1.85}, "O3": {"Vzz_1e21_V_per_m2": -10.5, "asymmetry": 0.96, "isotope": "17O", "quadrupole_coupling_size_MHz": 6.52, "highest_NQR_line_MHz": 1.74}, "O4": {"Vzz_1e21_V_per_m2": 9.42, "asymmetry": 0.53, "isotope": "17O", "quadrupole_coupling_size_MHz": 5.83, "highest_NQR_line_MHz": 1.67}, "O5": {"Vzz_1e21_V_per_m2": 13.1, "asymmetry": 0.6, "isotope": "17O", "quadrupole_coupling_size_MHz": 8.11, "highest_NQR_line_MHz": 2.3}, "O6": {"Vzz_1e21_V_per_m2": 8.95, "asymmetry": 0.23, "isotope": "17O", "quadrupole_coupling_size_MHz": 5.54, "highest_NQR_line_MHz": 1.65}}}, "structure": {"cell": {"a": 5.253, "b": 5.651, "c": 7.138, "alpha": 83.54, "beta": 81.29, "gamma": 84.2}, "sites": [["Cu", "2i", 0.4899, 0.1773, 0.8139], ["Mg", "1a", 0, 0, 0], ["Si", "2i", 0.2277, 0.4121, 0.1978], ["Si", "2i", 0.2939, 0.7911, 0.6174], ["O", "2i", 0.0576, 0.6212, 0.6873], ["O", "2i", 0.2366, 0.0127, 0.7515], ["O", "2i", 0.2513, 0.686, 0.0989], ["O", "2i", 0.2675, 0.2188, 0.0387], ["O", "2i", 0.2987, 0.8943, 0.3977], ["O", "2i", 0.4453, 0.3728, 0.3394]], "relaxed_in": "r²SCAN", "starting_structure": "a calculated one from the Materials Project"}, "ground_state": {"method": "r²SCAN", "program": "dft", "energy_above_hull_meV_per_atom": 65, "magnetic_order": "none"}, "notes_on_the_results": {"notes": ["By Löwdin's projections, Cu's d orbitals hold 9.11 electrons, and dxy + dx²−y² − (dxz + dyz)/2 − dz² is −0.77, with z along the axis of Vzz. These counts move charge from anions to cations, so they compare only between sites with like neighbours, and to about 0.03 electron. A positive imbalance makes Vzz more positive, but uneven p orbitals, which aren't counted, often outweigh it.", "Where the asymmetry is near 1, Vzz's sign and axis say little."]}, "run_times": {"this_property": ["r²SCAN single point with electric field gradients (19 atoms, 196 k-points): 13 s on 16 vCPUs (AMD EPYC).", "r²SCAN single point (19 atoms, 196 k-points): 18 s on 16 vCPUs (AMD EPYC).", "Together these used 8.3 vCPU-minutes."]}}